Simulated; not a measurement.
{"formula": "Ag8ZnAl2", "space_group": "C2/m", "property": "relaxed structure and formation energy", "method": {"name": "r²SCAN", "program": "dft", "known_error": "On alloys and other crystals with few anions or none in our tests, it missed measured formation enthalpies by 0.05 eV per atom and volumes by 1.5% on average. Its competing phases and elements may have used any of our builds. Put on one zero, their energies agreed within 0.13 meV per atom in nine of ten, but about one magnetic run in fifty ended in another state."}, "notes": ["A learned potential took the relaxation's first steps, and DFT finished it. No distortion of lower symmetry was looked for, except any that an order of spins or orbitals brings, so the crystal may be unstable against one.", "The hull is built from a list of measured and predicted phases of these elements, in the same method. Most of those were relaxed by a learned potential and then loosely by DFT, which in a few left the potential's cell as it was.", "In our tests the cohesive energies of 22 transition metals missed by 0.4 eV per atom on average, and a compound carries its elements' errors in proportion.", "The states at the Fermi level are averaged over about 0.1 eV.", "A label such as Ag1 counts that element's sites, in the structure's order.", "The formation energy is relative to fcc Ag, hcp Zn and fcc Al.", "Our list of phases has no other structure of this formula, so none was compared."], "values": {"formation_energy_eV_per_atom": -0.032, "energy_above_hull_meV_per_atom": 29, "cohesive_energy_eV_per_atom": 2.91, "band_gap_eV": 0.0, "states_at_fermi_level_per_eV_per_atom": 0.24, "unenhanced_sommerfeld_coefficient_mJ_per_K2_per_mol_of_atoms": 0.57, "density_g_per_cm3": 8.97, "volume_Å3_per_atom": 16.53, "magnetic_order": "none", "dimensions_of_bonding": 3, "is_polar": false, "nearest_neighbours_Å": {"Ag–Al": 2.73, "Ag–Zn": 2.75}, "neighbours": {"Ag1": "3 Al (2 at 2.78 and 1 at 2.82 Å), 1 Zn at 2.83 Å and 8 Ag at 2.85 to 2.98 Å [cuboctahedron]", "Ag2": "3 Al (1 at 2.73 and 2 at 2.93 Å), 1 Zn at 2.75 Å and 8 Ag at 2.84 to 2.89 Å [cuboctahedron]", "Ag3": "3 Al (1 at 2.74 and 2 at 2.82 Å), 7 Ag (3 at 2.85, 1 at 2.87 and 3 at 2.89 Å) and 2 Zn at 2.92 Å [cuboctahedron]", "Ag4": "1 Al at 2.74 Å, 9 Ag at 2.84 to 2.96 Å and 2 Zn at 2.90 Å [cuboctahedron]", "Zn": "12 Ag at 2.75 to 2.92 Å [cuboctahedron]", "Al": "10 Ag at 2.73 to 2.93 Å and 2 Al at 3.02 Å [cuboctahedron]"}, "shortest_distances_of_other_pairs_Å": {"Zn–Al": 3.93}, "lowest_mixture_of_other_formulas": [{"formula": "Ag4Al", "space_group": "P2_13", "share_of_atoms": 0.519, "formation_energy_eV_per_atom": -0.062, "structure_is_by_analogy": true}, {"formula": "Ag3Al", "space_group": "R3", "share_of_atoms": 0.312, "formation_energy_eV_per_atom": -0.064, "structure_is_from": "the Materials Project"}, {"formula": "Ag6Zn7", "space_group": "R-3m", "share_of_atoms": 0.169, "formation_energy_eV_per_atom": -0.052, "structure_is_from": "Alexandria"}], "energy_above_that_mixture_meV_per_atom": 29}, "structure": {"cell": {"a": 14.247, "b": 4.169, "c": 6.416, "beta": 107.35}, "sites": [["Ag", "4i", 0.0966, 0, 0.4539], ["Ag", "4i", 0.1795, 0, 0.921], ["Ag", "4i", 0.3582, 0, 0.8023], ["Ag", "4i", 0.4538, 0, 0.2687], ["Zn", "2a", 0, 0, 0], ["Al", "4i", 0.2771, 0, 0.3578]], "relaxed_in": "r²SCAN", "before_relaxation": {"source": "a calculated one from the Alexandria database", "space_group": "C2/m", "cell": {"a": 14.583, "b": 4.151, "c": 6.479, "beta": 106.58}, "sites": [["Ag", "4i", 0.0975, 0, 0.4566], ["Ag", "4i", 0.1796, 0, 0.9208], ["Ag", "4i", 0.3564, 0, 0.799], ["Ag", "4i", 0.455, 0, 0.2674], ["Zn", "2a", 0, 0, 0], ["Al", "4i", 0.2776, 0, 0.3563]]}}, "notes_on_the_results": {"notes": ["The relaxed crystal is itself among the listed phases, one from Alexandria.", "No lower state came from starting with parallel or opposed spins."]}, "run_times": {"relaxation_and_ground_state": ["The learned potential PET-MAD, first guess at the structure, which DFT may not use (11 atoms): 13 s on 4 vCPUs (AMD EPYC).", "r²SCAN single point, 4 runs (11 atoms): from 15 s (192 k-points, light settings) to 18 s (60 k-points, spin-polarised) on 4 vCPUs (AMD EPYC), summing to 67 s.", "r²SCAN single point, 9 runs: from 7 s (11 atoms, 200 k-points, spin-polarised, light settings) to 30 s (22 atoms, 96 k-points, spin-polarised, light settings) on 16 vCPUs (AMD EPYC), summing to 2.2 min.", "r²SCAN relaxation, 2 runs (11 atoms, 7 steps): 16 s (225 k-points) and 26 s (540 k-points) on 16 vCPUs (AMD EPYC).", "r²SCAN single point with band energies (11 atoms, 240 k-points, bands at 366 k-points): 18 s on 16 vCPUs (AMD EPYC).", "Together these used 57 vCPU-minutes."]}}